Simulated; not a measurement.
{"formula": "TiO2", "space_group": "Pnma", "property": "relaxed structure and formation energy", "method": {"name": "r²SCAN", "program": "dft", "known_error": "On oxides and halides in our tests, it missed measured formation enthalpies by 0.07 eV per atom and volumes by 1% on average. Its competing phases and elements may have used any of our builds. Put on one zero, their energies agreed within 0.13 meV per atom in nine of ten, but about one magnetic run in fifty ended in another state."}, "notes": ["A learned potential took the relaxation's first steps, and DFT finished it. No distortion of lower symmetry was looked for, except any that an order of spins or orbitals brings, so the crystal may be unstable against one.", "The hull is built from a list of measured and predicted phases of these elements, in the same method. Most of those were relaxed by a learned potential and then loosely by DFT, which in a few left the potential's cell as it was.", "In our tests the cohesive energies of 22 transition metals missed by 0.4 eV per atom on average, and a compound carries its elements' errors in proportion.", "A label such as O1 counts that element's sites, in the structure's order.", "A crystal with this formula and space group has been made, but this one began from another, predicted structure, and needn't have the same arrangement of atoms.", "The formation energy is relative to ω-Ti (lower in r²SCAN than its usual form) and O₂ molecules.", "In a wide-gap oxide of Ti, V, Nb, Ta, Mo or W, the gap in r²SCAN is typically 0 to 15% below the measured edge of absorption, by our tests."], "values": {"formation_energy_eV_per_atom": -3.259, "energy_above_hull_meV_per_atom": 67, "cohesive_energy_eV_per_atom": 6.71, "band_gap_eV": 3.56, "gap_is_direct": false, "least_direct_gap_eV": 3.76, "density_g_per_cm3": 2.7, "volume_Å3_per_atom": 16.38, "magnetic_order": "none", "dimensions_of_bonding": 3, "is_polar": false, "nearest_neighbours_Å": {"Ti–O": 1.77}, "neighbours": {"Ti": "5 O at 1.77 to 1.98 Å [distorted TiO₅ square pyramid]", "O1": "2 Ti at 1.77 and 1.85 Å (164° apart)", "O2": "3 Ti (2 at 1.94 and 1 at 1.98 Å)"}, "shortest_distances_of_other_pairs_Å": {"Ti–Ti": 3.08}, "lowest_mixture_of_other_formulas": [{"formula": "Ti9O17", "space_group": "P-1", "share_of_atoms": 0.963, "formation_energy_eV_per_atom": -3.296, "structure_is_from": "the Materials Project"}, {"formula": "O2", "space_group": "C2/m", "share_of_atoms": 0.037, "formation_energy_eV_per_atom": -0.028, "structure_is_from": "the Materials Project"}], "energy_above_that_mixture_meV_per_atom": -84}, "measured": ["Measured on TiO2 (phase not stated): band gap 3.22 eV.", "Measured on TiO2 (phase not stated): band gap 3.2 eV.", "Measured on TiO2 (anatase, I41/amd): band gap 3.21 eV (powder, UV-vis diffuse reflectance).", "Measured on TiO2 (phase not stated): cohesive energy 1913 kJ/mol (atomisation enthalpy at 298 K).", "Measured on TiO2 (phase not stated): cohesive energy 6.59 eV per atom (atomization enthalpy at 298 K, from measured heats, thermochemical cycle).", "Measured on TiO2 (rutile, P42/mnm): cohesive energy 6.6 eV per atom.", "Measured on TiO2 (rutile, P42/mnm): density 4.2 g/cm³.", "Measured on TiO2 (rutile, P42/mnm): density 4.2 g/cm³ (293 K).", "Measured on TiO2 (tetragonal): density 4.26 g/cm³ (colourless tetragonal form).", "Measured on TiO2 (rutile, P42/mnm): formation enthalpy -945 kJ/mol (298 K).", "Measured on TiO2 (phase not stated): formation enthalpy -944.7 kJ/mol, or -3.264 eV/atom (298 K).", "Measured on TiO2 (anatase, I41/amd): smallest direct gap 3.98 eV (experiment quoted from earlier work).", "Measured on TiO2 (anatase, I41/amd): smallest direct gap 3.5 eV.", "Measured on TiO2 (P42/mnm): volume 10.39 Å³/atom (diffraction).", "Measured on TiO2 (P42/mnm): volume 10.41 Å³/atom (diffraction).", "Measured on TiO2 (P42/mnm): volume 10.40 Å³/atom (diffraction)."], "structure": {"cell": {"a": 5.843, "b": 3.721, "c": 9.038}, "sites": [["Ti", "4c", -0.0081, 0.25, 0.1356], ["O", "4c", 0.2224, 0.25, 0.2753], ["O", "4c", 0.4646, 0.25, 0.5831]], "relaxed_in": "r²SCAN", "before_relaxation": {"source": "a calculated one from the Materials Project", "space_group": "Pnma", "cell": {"a": 5.987, "b": 3.773, "c": 9.073}, "sites": [["Ti", "4c", 0.0121, 0.25, 0.1359], ["O", "4c", 0.2639, 0.25, 0.2545], ["O", "4c", 0.4623, 0.25, 0.5817]]}}, "notes_on_the_results": {"notes": ["Through its 5 O, Ti shares edges with 2 Ti, and corners with 4 Ti (Ti–O–Ti 148 to 164°).", "Without a learned potential's first steps, DFT ends in a similar structure, which isn't clearly lower.", "The crystal lies 67 meV per atom above another structure of this formula, a measured one (COD 7206075) in space group I4_1/amd. That structure has a formation energy of −3.326 eV per atom and 11.4 Å³ per atom, and is listed with 6 atoms in its primitive cell. On its own mesh of k-points, that structure's gap is 2.5 eV in r²SCAN.", "No moments survive from a start with parallel spins.", "The band gap is indirect, from a point near k = (0, 0.33, 0) to Γ. The least direct gap lies at Γ. Here k is in the reciprocal axes of the conventional cell."]}, "run_times": {"relaxation_and_ground_state": ["The learned potential PET-MAD, first guess at the structure, which DFT may not use (12 atoms): 14 s on 4 vCPUs (AMD EPYC).", "r²SCAN single point, 4 runs (12 atoms): from 10 s (48 k-points, spin-polarised) to 24 s (210 k-points) on 4 vCPUs (AMD EPYC), summing to 67 s.", "r²SCAN relaxation, 3 runs (12 atoms): from 7 s (48 k-points, 3 steps) to 48 s (48 k-points, 10 steps) on 4 vCPUs (AMD EPYC), summing to 67 s.", "r²SCAN single point with band energies, 3 runs (12 atoms, 48 k-points): from 9 s (bands at 7 k-points) to 27 s (bands at 85 k-points) on 4 vCPUs (AMD EPYC), summing to 52 s.", "Together these used 13 vCPU-minutes."]}}